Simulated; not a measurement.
{"formula": "BaSrAl4", "space_group": "F-43m", "property": "orbital make-up of the electronic states", "method": {"name": "r²SCAN, with Löwdin's projections of the states", "program": "our DFT code", "known_error": "In our tests on 61 crystals, our DFT code and VASP agreed within 0.05 eV on a centre and 1 point on a share nine times in ten, but another choice of orbitals often changes a share by 10 to 60% of itself, and typically moves a centre by 0.1 eV, or by 0.3 for an early metal's d and 0.7 for a metal's p."}, "notes": ["Our DFT code projects the states on free atoms' orbitals, made orthogonal by Löwdin's method, and our own script averages over energy, so counts and shares are approximate.", "A shell's centre is the mean energy of the middle 80% of its filled states, over all its element's atoms, and its marks are the means around their 10% and 90% points. Its count includes its share of the bonds, so a formally empty shell has one too.", "Energies are from the Fermi level, and states are counted down to −17 eV. A shell may have gaps between its marks, so its centre is a mean and needn't be a level. Weight in a distant band can pull a mark far out, and the centre too.", "Densities of states are of both spins, and are converged to about 5%, except beside narrow peaks and in dips. Those at the Fermi level are averaged over about 0.1 eV, so beside a steep edge they take in its tail.", "The rest of the states lies in shells that aren't named, such as most elements' outer s, or in no orbital, as between the atoms. Most metals' empty p shells aren't projected on, so their neighbours' counts and shares take in part of that weight.", "The empty d shells of Ba and Sr are projected on for the shares, and not for the counts.", "The d shells of Ba and Sr are wide enough to take in part of the neighbours' states, so their weight at the Fermi level can be too high.", "These states are calculated without spin–orbit coupling, which would split Ba 5p."], "caution": "The crystal's structure or ground state is in some doubt; see the notes after the results.", "structure": {"cell": {"a": 8.386}, "sites": [["Ba", "4a", 0, 0, 0], ["Sr", "4c", 0.25, 0.25, 0.25], ["Al", "16e", 0.625, 0.625, 0.625]], "relaxed_in": "r²SCAN", "starting_structure": "a calculated one from the Alexandria database"}, "values": {"filled_shells": {"Ba 5p": {"electrons_per_atom": 5.9, "centre_eV": -13.55, "lower_mark_eV": -13.6, "upper_mark_eV": -12.3}, "Al 3p": {"electrons_per_atom": 2.5, "centre_eV": -2.38, "lower_mark_eV": -6.5, "upper_mark_eV": -0.4}}, "states_at_the_fermi_level_per_eV_per_atom": 0.48, "mean_states_per_eV_per_atom_in_ranges_from_the_fermi_level": {"−1.5 to 0 eV": 0.58, "−0.3 to 0 eV": 0.63, "0 to 0.3 eV": 0.39, "0 to 1.5 eV": 0.42}, "shares_at_the_fermi_level_percent": {"Al 3p": 53, "Ba 5d": 17, "Sr 4d": 15, "the rest": 15}, "states_at_the_fermi_level_per_eV_per_atom_of_its_element": {"Ba 5d": 0.51, "Sr 4d": 0.43, "Al 3p": 0.38}}, "ground_state": {"method": "r²SCAN", "program": "our DFT code", "energy_above_hull_meV_per_atom": 51, "magnetic_order": "none"}, "notes_on_the_results": {"notes": ["Within 1.5 eV of the Fermi level the density of states, per eV and atom and averaged over about 0.1 eV, is highest (0.90) at −1.20 eV. It stays above half of that from −1.93 to −0.78 eV, which reaches beyond those 1.5 eV. Within 1.5 eV of the Fermi level it is lowest (0.15) at +0.95 eV.", "The remaining notes are on the crystal's structure and ground state.", "Another structure of this formula, one from Alexandria in space group Imm2, lies 39 meV per atom below the crystal."]}, "run_times": {"this_property": ["Our DFT code, r²SCAN single point with density of states, 2 runs (6 atoms, 8×8×8 k-mesh, 14×14×14 k-mesh for the density of states): 13 to 31 s each on 4 vCPUs.", "Of these, the runs added for the analysis of the shells (methods run: r²SCAN) used 2.1 vCPU-minutes.", "Of these, the runs added for the analysis of the Fermi level (methods run: r²SCAN) used 52 vCPU-seconds.", "A calculation may also rest on runs that weren't added for it."]}}